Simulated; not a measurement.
{"series": "on bare Ir(111): M(NMe₂)₄ dissociates at its bond to NMe₂", "what_changes": "the central atom M", "about": "These values are gathered from the members' own records, and the series may have further members that aren't given here. A pair of members is compared in the methods that have both. The methods disagree on it if two put it in opposite orders, each by more than any stated margin, and it's otherwise too close to tell if one is within that margin. Signs are counted likewise. A percentage is null where the mean size is within the margin. Agreement between methods doesn't show that they're right.", "quantities": [{"quantity": "the adsorption energy, in eV", "methods_and_checks": ["Plane-wave PAW DFT on slabs in the DFT code, with no zero-point terms. A learned potential proposed the structures, r²SCAN+rVV10 converged them, and any other method is a single point on those. This sort of step missed our check against measurements. Against 10 barriers from the gas to the dissociation of H₂, CH₄ and NH₃ on elemental metals, derived from experiments, r²SCAN+rVV10 was off by 0.34 eV on average (55% of their mean size), and too low in 9. Of 24 differences over 0.3 eV between those cases, r²SCAN+rVV10 had the right sign in 24, and was off by 0.26 eV (35%) on average. Most of the references are for a rigid face, where ours relaxes. That of H₂ on Ru is on the way in from the gas, where ours is a later saddle. No precursor was checked. RPBE has no dispersion term, so can put a state that dispersion binds, as it does a large adsorbed molecule, far too high. The methods' agreement is therefore also counted without it."], "members": [{"member": "Hf", "note": "Its own record lists a doubt. Its path starts with one bond already parted, for which no saddle was located.", "r²SCAN+rVV10": -4.11, "rev-vdW-DF2": -3.38, "RPBE": -0.07}, {"member": "Ti", "note": "Its own record lists a doubt.", "r²SCAN+rVV10": -3.65, "rev-vdW-DF2": -2.84, "RPBE": 0.71}], "agreement": {"margin": 0.03, "all methods but RPBE": {"on_each_member's_sign": {"agree": 2, "disagree": 0}, "on_each_pair's_order": {"agree": 1, "disagree": 0}}, "all methods": {"on_each_member's_sign": {"agree": 1, "disagree": 1}, "on_each_pair's_order": {"agree": 1, "disagree": 0}}, "rev-vdW-DF2 against r²SCAN+rVV10": {"on_each_member's_sign": {"agree": 2, "disagree": 0}, "on_each_pair's_order": {"agree": 1, "disagree": 0}, "mean_difference": 0.77, "mean_absolute_difference_as_percent_of_the_mean_size": 19.8, "mean_absolute_difference_in_changes_between_members_as_percent_of_their_mean_size": 17.4}, "RPBE against r²SCAN+rVV10": {"on_each_member's_sign": {"agree": 1, "disagree": 1}, "on_each_pair's_order": {"agree": 1, "disagree": 0}, "mean_difference": 4.2, "mean_absolute_difference_as_percent_of_the_mean_size": 108.2, "mean_absolute_difference_in_changes_between_members_as_percent_of_their_mean_size": 69.6}}}, {"quantity": "the reaction energy, in eV", "methods_and_checks": ["Plane-wave PAW DFT on slabs in the DFT code, with no zero-point terms. A learned potential proposed the structures, r²SCAN+rVV10 converged them, and any other method is a single point on those. This sort of step missed our check against measurements. Against 10 barriers from the gas to the dissociation of H₂, CH₄ and NH₃ on elemental metals, derived from experiments, r²SCAN+rVV10 was off by 0.34 eV on average (55% of their mean size), and too low in 9. Of 24 differences over 0.3 eV between those cases, r²SCAN+rVV10 had the right sign in 24, and was off by 0.26 eV (35%) on average. Most of the references are for a rigid face, where ours relaxes. That of H₂ on Ru is on the way in from the gas, where ours is a later saddle. No precursor was checked. RPBE has no dispersion term, so can put a state that dispersion binds, as it does a large adsorbed molecule, far too high. The methods' agreement is therefore also counted without it."], "members": [{"member": "Hf", "note": "Its own record lists a doubt.", "r²SCAN+rVV10": -3.97, "rev-vdW-DF2": -3.11, "RPBE": 0.54}, {"member": "Ti", "note": "Its own record lists a doubt.", "r²SCAN+rVV10": -3.97, "rev-vdW-DF2": -3.12, "RPBE": 0.51}], "agreement": {"margin": 0.03, "all methods but RPBE": {"on_each_member's_sign": {"agree": 2, "disagree": 0}, "on_each_pair's_order": {"agree": 0, "disagree": 0, "too_close_to_tell": 1}}, "all methods": {"on_each_member's_sign": {"agree": 0, "disagree": 2}, "on_each_pair's_order": {"agree": 0, "disagree": 0, "too_close_to_tell": 1}}, "rev-vdW-DF2 against r²SCAN+rVV10": {"on_each_member's_sign": {"agree": 2, "disagree": 0}, "on_each_pair's_order": {"agree": 0, "disagree": 0, "too_close_to_tell": 1}, "mean_difference": 0.855, "mean_absolute_difference_as_percent_of_the_mean_size": 21.5, "mean_absolute_difference_in_changes_between_members_as_percent_of_their_mean_size": null}, "RPBE against r²SCAN+rVV10": {"on_each_member's_sign": {"agree": 0, "disagree": 2}, "on_each_pair's_order": {"agree": 0, "disagree": 0, "too_close_to_tell": 1}, "mean_difference": 4.5, "mean_absolute_difference_as_percent_of_the_mean_size": 113.2, "mean_absolute_difference_in_changes_between_members_as_percent_of_their_mean_size": null}}}]}